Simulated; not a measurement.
{"formula": "La2Au3Zn2", "space_group": "Cmcm", "property": "Bader charges", "method": {"name": "r²SCAN, with Bader's analysis of the density", "program": "our DFT code", "known_error": "In our tests on over 100 crystals, our DFT code's and VASP's mean charges of an element differed by 0.01 e in the median, and by about 0.3 e at most, in perchlorates, where our DFT code's match a calculation with all the electrons."}, "notes": ["Sites are numbered by element in the order of the structure's list, and are given only where an element's atoms differ by 0.05 e or more.", "A Bader charge is not an oxidation state: in a salt it's usually smaller, and in an alloy it also counts how the atoms share the space.", "Our own script averages the atoms' charges, and gives any maximum of the density on a bond between two like atoms of a non-metal or metalloid to those atoms.", "Electrons between the atoms, as in an electride, count as an atom's unless the density has a maximum there.", "The values leave out spin–orbit coupling."], "structure": {"cell": {"a": 4.242, "b": 19.84, "c": 7.513}, "sites": [["La", "4c", 0, 0.0589, 0.25], ["La", "4c", 0, 0.8415, 0.25], ["Au", "4c", 0, 0.2249, 0.25], ["Au", "8f", 0, 0.4345, 0.0588], ["Zn", "8f", 0, 0.3091, 0.5639]], "relaxed_in": "r²SCAN", "starting_structure": "a calculated one from the Alexandria database"}, "values": {"mean_charges_e": {"La": 1.6, "Au": -1.16, "Zn": 0.14}, "charges_of_unlike_sites_e": {"La1": 1.63, "La2": 1.57, "Au1": -1.22, "Au2": -1.13}, "mean_basin_volumes_Å3": {"La": 22.3, "Au": 27.2, "Zn": 15.9}}, "ground_state": {"method": "r²SCAN", "program": "our DFT code", "energy_above_hull_meV_per_atom": 15, "magnetic_order": "none"}, "run_times": {"this_property": ["Our DFT code, r²SCAN single point with Bader charges (14 atoms, 320 k-points): 13 s on 16 vCPUs (AMD EPYC)."]}}